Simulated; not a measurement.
{"material": "amorphous SiO₂/largely crystalline HfO₂ with an oxide layer of 75% Tm and 25% Po", "family": "dipole layers between amorphous silica and largely crystalline hafnia", "design": {"dopant": "Po", "codopant": "Tm", "share": 75}, "added_cations_1e14_per_cm2": {"Po": 1.81, "Tm": 5.44}, "method": "Learned potentials made this structure. NEP89 quenched the two films, and PET-MAD relaxed them, and then, with every mass set to 25 u, melted the middle of the stack at 5000 K, held it at 3200 K for 4.5 ps, cooled it to 1400 K in 9 ps and then to 100 K, and relaxed it. r²SCAN in our DFT code at 500 eV (PAW, Γ point, dipole correction) then relaxed it for up to 12 steps, towards 0.12 eV/Å. Atoms tagged 0 stayed where the potentials put them, and those tagged 2 moved as one body. The undoped stacks' and crystalline oxides' values were calculated beforehand in our DFT code, with the same PAW files. A threshold shift is the vacuum step of a blank, which is the same stack with a layer of HfO₂, less this stack's. The learned potential is poor for open 4f shells, so it melted Lu in place of Tm, and only the DFT relaxation tells the two apart. There Tm is trivalent, with its 4f electrons held in the core, so their levels are left out of the gap.", "check_against_measurements": "This method missed its check: for six elements, differences between mean shifts were 0.32 V off, where 0.25 was allowed and predicting no change gives 0.44. That supports a large change's direction, and not its size. The other quantities are unchecked. No measured shift was compared for Po. No measured shift was compared for Tm.", "limits": "There is no silicon channel, gate metal or fixed charge, and the layer was put at the interface by hand. The potentials have no explicit long-range electrostatics. PET-MAD's energies favour large dipoles more than r²SCAN's do, so it probably exaggerates differences between layers. The slab's free faces can set its gap. The melt's height is fixed by an assumed volume for each oxide, which the added thickness mostly repeats.", "note": "This is one small glass. Its step scatters from glass to glass by 0.6 to 1.2 V, depending on the layer, so only the mean of many is a prediction. A state's shares are as our DFT code divides it among the atoms, and another division would give other shares.", "caution": "Some of these results are doubtful; see the notes after them.", "zero_of_the_shifts": "The blank only adds HfO₂ to HfO₂, which should shift nothing, yet its vacuum step lies 0.26 ± 0.05 V from that of the stack with no layer, for an unknown cause. So the zero of these shifts is unsure by about that much, and those from the blank were mostly more negative than the measured ones.", "threshold_shift_of_all_cells_V": {"mean": -0.529, "standard_error": 0.073, "cells": 125, "mean_from_the_stack_with_no_layer": -0.262}, "r2SCAN": {"vacuum_step_hafnia_less_silica_eV": -1.864, "slab_gap_eV": 3.572, "highest_filled_state_shares": {"O": 0.95, "Si": 0.02, "Hf": 0.0, "Po": 0.0, "Tm": 0.03}, "lowest_empty_state_shares": {"O": 0.47, "Si": 0.01, "Hf": 0.14, "Po": 0.34, "Tm": 0.04}, "threshold_shift_V": 0.513, "largest_force_left_eV_per_angstrom": 1.067, "dopants": {"Po": {"effective_coordination_number": 3.97, "oxygen_bond_angstrom": 2.105, "share_of_its_oxygens_on_Si": 0.22, "share_of_its_oxygens_on_Hf": 0.44}, "Tm": {"effective_coordination_number": 5.16, "oxygen_bond_angstrom": 2.214, "share_of_its_oxygens_on_Si": 0.48, "share_of_its_oxygens_on_Hf": 0.56}}, "Si_O_Si_bridges": 42, "oxygens_on_one_Si": 13, "O_O_bonds": 0}, "structure_from_the_learned_potentials": {"cell_angstrom": [10.5, 10.5, 29.0], "elements": "O O O O Si O O Si O Si O Si O O O O O Si Si O O Si Si Si O Si O O O Si O O O Si Si O O O Si O Si O O Si O Si O O Si O O O O O Si O O O O O O Si O Si Si O O O Si O O Si O O Hf O O O O O Hf O Hf Hf O O O Hf Hf O Hf Hf O O Hf Hf O O O O O O O O O Hf O O Hf Hf O O O O O O O Hf O O O Hf Hf Hf O Hf Hf O O O Hf O O O Hf O O O Hf O Hf O Hf O O O O O O O O O O Po Tm Tm O Tm O O O Tm Po Tm Tm", "tags": "111010101100111010101010011111110101000001110000000000011001110011110001112212122212112122222111111122121221212212112121112111222212211221112122111111111111111111111", "positions_angstrom": [[2.777, 6.392, 12.012], [8.037, 8.508, 9.517], [5.797, 1.565, 14.703], [5.884, 2.443, 5.451], [9.737, 1.455, 10.62], [0.564, 1.267, 5.366], [8.491, 2.017, 9.76], [8.22, 1.629, 8.251], [8.936, 6.146, 9.413], [3.252, 5.795, 10.348], [4.979, 0.571, 7.216], [3.121, 4.092, 7.633], [6.875, 0.886, 12.156], [0.272, 8.769, 9.601], [3.03, 7.661, 15.095], [8.508, 2.124, 5.211], [7.941, 5.392, 11.627], [9.2, 8.319, 5.828], [1.611, 8.115, 8.965], [8.0, 7.351, 5.222], [5.536, 0.75, 9.863], [5.835, 0.018, 8.469], [9.371, 8.913, 10.382], [1.862, 1.843, 8.728], [3.276, 1.653, 5.582], [4.342, 7.983, 8.935], [0.129, 5.687, 11.604], [3.278, 4.978, 8.922], [0.883, 6.105, 13.904], [1.229, 6.717, 12.38], [1.313, 8.332, 12.567], [1.843, 6.71, 9.76], [7.012, 6.582, 7.499], [9.165, 6.216, 11.028], [3.934, 6.487, 6.12], [3.023, 8.901, 9.26], [9.583, 1.3, 7.448], [5.411, 6.386, 5.426], [4.66, 1.943, 6.4], [0.157, 7.94, 5.179], [6.974, 6.236, 5.898], [9.641, 2.25, 11.995], [2.989, 2.145, 9.853], [6.163, 0.211, 15.574], [1.915, 0.639, 7.636], [9.534, 1.0, 5.844], [1.792, 3.168, 7.765], [2.84, 7.321, 5.261], [8.152, 7.243, 8.459], [7.395, 0.229, 8.063], [2.162, 9.77, 5.375], [4.149, 7.168, 7.562], [7.429, 4.682, 5.579], [3.195, 5.057, 6.346], [1.643, 8.293, 5.758], [4.515, 1.99, 11.935], [4.496, 6.914, 10.168], [9.048, 9.944, 5.577], [7.467, 2.858, 7.493], [6.445, 6.919, 13.611], [5.216, 9.413, 15.332], [5.42, 0.671, 11.509], [4.41, 3.12, 7.49], [1.981, 0.748, 5.991], [3.294, 2.862, 11.318], [0.564, 1.584, 9.717], [5.598, 8.934, 8.668], [2.015, 2.906, 12.323], [7.337, 3.072, 5.885], [9.196, 7.953, 7.431], [1.437, 8.235, 7.355], [10.302, 6.803, 14.915], [3.582, 0.472, 19.256], [10.197, 1.358, 14.312], [2.218, 0.498, 23.393], [0.466, 6.897, 23.818], [8.22, 3.739, 13.73], [2.222, 9.745, 21.809], [7.32, 0.606, 19.569], [5.719, 9.752, 21.806], [9.217, 0.5, 23.391], [5.718, 7.225, 22.006], [7.648, 2.009, 18.117], [5.718, 0.502, 23.39], [4.034, 8.596, 20.231], [0.486, 3.106, 20.209], [5.718, 1.975, 22.0], [9.205, 10.006, 19.608], [7.469, 8.339, 22.289], [7.469, 4.457, 23.762], [5.718, 5.752, 23.394], [0.47, 3.085, 22.291], [3.97, 4.456, 23.766], [9.384, 0.928, 18.081], [7.181, 7.453, 18.537], [10.418, 1.631, 16.419], [6.077, 0.933, 17.063], [5.919, 6.02, 19.106], [0.909, 0.435, 19.675], [9.123, 8.67, 18.137], [0.468, 4.455, 23.763], [9.219, 7.22, 21.997], [3.494, 3.799, 16.168], [7.471, 6.899, 23.816], [0.369, 8.426, 20.138], [7.469, 3.089, 22.289], [2.218, 7.218, 22.003], [8.284, 2.176, 16.053], [3.967, 8.337, 22.293], [9.567, 4.481, 19.627], [7.469, 9.707, 23.764], [0.467, 9.704, 23.76], [7.505, 3.382, 20.059], [2.218, 1.968, 22.002], [6.032, 3.388, 17.863], [0.156, 3.66, 15.536], [3.966, 6.898, 23.821], [5.239, 3.047, 16.058], [9.22, 1.971, 22.002], [0.761, 5.356, 18.729], [0.962, 10.443, 16.109], [5.657, 4.225, 19.693], [3.968, 3.088, 22.291], [2.092, 2.067, 19.498], [1.898, 8.3, 18.019], [2.256, 9.385, 19.674], [2.218, 5.748, 23.395], [5.718, 4.503, 21.808], [3.968, 1.648, 23.817], [3.97, 9.706, 23.766], [7.64, 7.944, 14.867], [7.467, 1.649, 23.815], [9.216, 9.748, 21.806], [7.367, 7.137, 16.552], [5.497, 9.997, 19.656], [9.219, 4.497, 21.805], [0.468, 1.646, 23.821], [9.81, 8.351, 14.696], [0.139, 7.283, 18.37], [3.892, 3.201, 20.052], [9.218, 5.751, 23.389], [6.31, 4.488, 15.255], [0.469, 8.334, 22.288], [2.221, 4.497, 21.81], [8.878, 6.293, 19.131], [3.822, 4.406, 11.163], [8.846, 6.139, 14.631], [9.244, 7.772, 11.566], [2.75, 10.083, 14.171], [0.284, 6.456, 16.416], [5.782, 8.862, 18.156], [8.964, 3.681, 17.925], [7.479, 8.656, 20.191], [6.592, 4.914, 13.092], [1.62, 4.522, 16.821], [8.042, 1.547, 13.683], [1.446, 2.506, 17.659], [0.634, 9.976, 14.023], [4.719, 9.783, 11.96], [9.433, 10.38, 11.05], [7.577, 10.076, 14.991], [0.283, 3.437, 13.253], [3.15, 9.358, 16.091], [3.59, 8.43, 12.97], [8.482, 4.364, 15.898]]}, "structure_after_r2SCAN": {"cell_angstrom": [10.5, 10.5, 29.0], "elements": "O O O O Si O O Si O Si O Si O O O O O Si Si O O Si Si Si O Si O O O Si O O O Si Si O O O Si O Si O O Si O Si O O Si O O O O O Si O O O O O O Si O Si Si O O O Si O O Si O O Hf O O O O O Hf O Hf Hf O O O Hf Hf O Hf Hf O O Hf Hf O O O O O O O O O Hf O O Hf Hf O O O O O O O Hf O O O Hf Hf Hf O Hf Hf O O O Hf O O O Hf O O O Hf O Hf O Hf O O O O O O O O O O Po Tm Tm O Tm O O O Tm Po Tm Tm", "tags": "111010101100111010101010011111110101000001110000000000011001110011110001112212122212112122222111111122121221212212112121112111222212211221112122111111111111111111111", "positions_angstrom": [[3.042, 6.151, 11.947], [8.023, 8.462, 9.559], [5.835, 0.966, 14.471], [5.884, 2.443, 5.451], [9.787, 1.344, 10.623], [0.564, 1.267, 5.366], [8.546, 1.947, 9.773], [8.22, 1.629, 8.251], [8.966, 6.106, 9.314], [3.499, 5.722, 10.356], [4.979, 0.571, 7.216], [3.121, 4.092, 7.633], [6.902, 0.798, 11.97], [0.259, 8.761, 9.567], [2.202, 7.803, 14.906], [8.508, 2.124, 5.211], [8.072, 5.137, 11.516], [9.2, 8.319, 5.828], [1.62, 8.118, 8.982], [8.0, 7.351, 5.222], [5.454, 0.791, 9.809], [5.835, 0.018, 8.469], [9.38, 8.822, 10.396], [1.862, 1.843, 8.728], [3.276, 1.653, 5.582], [4.38, 7.988, 8.911], [0.194, 5.499, 11.377], [3.132, 5.017, 8.924], [1.131, 5.875, 13.509], [1.452, 6.578, 11.912], [1.455, 8.168, 12.25], [1.852, 6.793, 10.008], [7.012, 6.582, 7.499], [9.208, 6.065, 10.918], [3.934, 6.487, 6.12], [3.048, 8.874, 9.247], [9.583, 1.3, 7.448], [5.411, 6.386, 5.426], [4.66, 1.943, 6.4], [0.157, 7.94, 5.179], [6.974, 6.236, 5.898], [9.8, 2.129, 11.996], [3.022, 2.147, 9.818], [6.031, -0.42, 15.342], [1.915, 0.639, 7.636], [9.534, 1.0, 5.844], [1.792, 3.168, 7.765], [2.84, 7.321, 5.261], [8.152, 7.243, 8.459], [7.395, 0.229, 8.063], [2.162, 9.77, 5.375], [4.149, 7.168, 7.562], [7.429, 4.682, 5.579], [3.195, 5.057, 6.346], [1.643, 8.293, 5.758], [4.506, 1.926, 11.964], [4.649, 6.873, 10.069], [9.048, 9.944, 5.577], [7.467, 2.858, 7.493], [6.643, 6.409, 13.518], [4.882, 8.978, 14.982], [5.408, 0.638, 11.439], [4.41, 3.12, 7.49], [1.981, 0.748, 5.991], [3.406, 2.887, 11.24], [0.606, 1.476, 9.718], [5.626, 8.94, 8.658], [2.088, 3.187, 12.143], [7.337, 3.072, 5.885], [9.196, 7.953, 7.431], [1.437, 8.235, 7.355], [10.655, 6.455, 14.666], [3.613, -0.082, 18.985], [10.006, 0.763, 14.236], [2.256, -0.064, 23.111], [0.504, 6.335, 23.535], [8.214, 3.42, 13.564], [2.26, 9.183, 21.527], [7.322, 0.036, 19.317], [5.757, 9.19, 21.523], [9.255, -0.062, 23.109], [5.757, 6.664, 21.724], [7.605, 1.482, 17.889], [5.756, -0.06, 23.108], [4.084, 8.024, 19.931], [0.529, 2.567, 19.938], [5.756, 1.414, 21.718], [9.239, 9.476, 19.308], [7.508, 7.777, 22.007], [7.507, 3.895, 23.48], [5.756, 5.19, 23.112], [0.508, 2.523, 22.009], [4.008, 3.894, 23.484], [9.336, 0.428, 17.841], [7.276, 6.845, 18.258], [10.268, 1.292, 16.177], [5.976, 0.339, 16.84], [5.993, 5.469, 18.867], [0.919, -0.105, 19.414], [9.18, 8.126, 17.84], [0.506, 3.893, 23.48], [9.257, 6.658, 21.714], [3.493, 3.196, 15.925], [7.51, 6.337, 23.534], [0.425, 7.862, 19.867], [7.507, 2.527, 22.006], [2.256, 6.656, 21.721], [8.15, 1.772, 15.844], [4.005, 7.775, 22.011], [9.63, 3.938, 19.354], [7.507, 9.145, 23.482], [0.505, 9.142, 23.478], [7.528, 2.819, 19.757], [2.257, 1.406, 21.719], [6.04, 2.877, 17.585], [0.137, 3.251, 15.258], [4.004, 6.336, 23.539], [5.242, 2.468, 15.779], [9.258, 1.409, 21.72], [0.819, 4.844, 18.488], [0.81, 10.046, 16.021], [5.676, 3.674, 19.421], [4.006, 2.526, 22.009], [2.114, 1.528, 19.21], [1.931, 7.883, 17.746], [2.3, 8.87, 19.44], [2.256, 5.186, 23.112], [5.756, 3.942, 21.525], [4.006, 1.086, 23.535], [4.008, 9.144, 23.484], [7.912, 7.343, 14.717], [7.505, 1.087, 23.533], [9.254, 9.186, 21.524], [7.645, 6.257, 16.321], [5.564, 9.365, 19.321], [9.257, 3.936, 21.523], [0.506, 1.084, 23.538], [9.948, 7.932, 14.549], [0.218, 6.759, 18.108], [3.918, 2.656, 19.766], [9.256, 5.189, 23.106], [6.198, 3.963, 14.947], [0.507, 7.772, 22.006], [2.259, 3.935, 21.528], [8.968, 5.758, 18.895], [4.229, 4.304, 10.979], [9.233, 5.648, 14.366], [9.291, 7.609, 11.524], [2.672, 10.193, 14.052], [0.53, 5.985, 16.169], [5.91, 8.252, 17.798], [9.066, 3.126, 17.643], [7.497, 8.075, 19.893], [6.586, 4.519, 12.83], [1.652, 3.985, 16.589], [8.052, 1.234, 13.602], [1.435, 1.997, 17.408], [0.655, 9.572, 13.777], [4.725, 9.739, 11.86], [9.474, 10.271, 11.122], [7.449, 9.349, 14.924], [0.259, 3.718, 12.969], [2.786, 9.336, 16.028], [3.701, 8.503, 13.095], [8.371, 4.074, 15.697]]}, "notes_on_the_results": {"known_limit": "Where our DFT code holds a lanthanide's 4f shell in the core, it uses pslibrary's PAW files with an added f projector. That projector was set by agreement with VASP, so a repeat in VASP isn't wholly independent. "}, "run_times": ["melt and quench of 2 cells with the learned potential PET-MAD, 64 runs (165 atoms): 2,279 to 7,648 s each on 4 vCPUs (AMD EPYC, Intel Xeon).", "r²SCAN relaxation in our DFT code, 127 runs (165 atoms): 363 to 1,879 s each on 16 vCPUs (AMD EPYC, Intel Xeon).", "HSE06 single point in our DFT code, 4 runs (165 atoms): 775 to 1,304 s each on 16 vCPUs (AMD EPYC, Intel Xeon)."]}